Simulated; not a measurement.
{"material": "amorphous BeO on GaAs", "family": "amorphous insulators on silicon, germanium and other cubic channels", "design": {"channel": "GaAs", "host": "Be", "guest": null, "share": 0.5, "nitrogen": 0}, "what": "one periodic stack of amorphous BeO and GaAs(001), with two interfaces", "formula": "Be96Ga48As40O108", "method": "A stack is periodic, with two abrupt interfaces on GaAs(001), and has no native oxide, interlayer, hydrogen or fixed charge. Both of the channel's faces end in Ga. The insulator has just enough extra anions to take the electrons of the faces' cut bonds. The insulator was melted and quenched between the faces by the learned potential PET-MAD, with every mass set to 25 u, under restraints that keep the channel whole, its back bonds free of anions, the anions apart and the film unpolarised. Then r²SCAN relaxed it for up to about eight steps at one k-point, with the channel's inner planes held, and lined up the two sides by the potentials at their atoms. The insulator's edges are medians over 6 cells of the glass alone, which PET-MAD quenched and r²SCAN relaxed. They are from PBE0 with 1/ε∞ of exact exchange, in one snapshot of PET-MAD's zero-point and 300 K vibrations. The channel's edges are HSE06's at r²SCAN's lattice, with the valence edge raised as spin–orbit coupling raises r²SCAN's. The code is our DFT code, but for the channel's lattice and spin–orbit shift and the glass's ε∞, which are VASP's.", "check_against_measurements": {"summary": "This method failed its check, against internal photoemission from one group on 12 channels and photoemission from seven groups on silicon. Between channels, a change in the insulator's conduction edge over the channel's valence edge was 0.68 eV off (root mean square), where 0.5 was allowed and predicting no change gives 0.70. A change of insulator was 0.69 eV off for electrons, against 0.64, and 0.87 for holes, against 0.92. Without silica, both were about twice as far off as predicting no change. Against internal photoemission, the conduction edges of insulators other than silica lay 0.5 eV too low on silicon, on average, and 0.5 eV too high on germanium. Barriers for holes were 0.7 eV too high on average, and Al₂O₃'s and HfO₂'s on silicon 0.9 to 2.3 eV too high. Nine of the alloy channels weren't compared, SiGe among them. The channel's gap, which the barrier for electrons subtracts, is unchecked, as are the density, the permittivity and the bonds.", "properties": {}}, "caveats": ["The potential feels no long-range field, and it sets where the ions near the interface end up, and so the interface's dipole. Melting eight pairs again in r²SCAN moved their mean barriers by up to 0.7 eV, and the standard errors leave that out.", "A stack has a gap if r²SCAN gives it over 0.3 eV at its one k-point. The others are averaged in, and the mean is unsound if they are the majority.", "By our own rule, a cell is partly crystallised if its cations' strongest Bragg peak is over half a perfect crystal's. Glassy ones have 0.15 to 0.4 of it, and some lie between.", "The hybrid's gaps of these glasses can miss those of real films by about 2 eV either way. Silica's is 9.9 eV against a measured 8.9 (Afanas'ev and Stesmans, 2000)."], "this_stack": {"electron_barrier_ev": 3.503, "hole_barrier_ev": 3.601, "r2scan_gap_at_one_k_point_ev": 1.865}, "mean_of_all_stacks": {"electron_barrier_ev": 3.435, "hole_barrier_ev": 3.668, "percent_with_a_gap": 100.0}, "partly_crystallised": false, "strongest_bragg_peak_of_the_cations": 0.151, "mean_atom_of_the_channel_faces": {"bonds_to_insulator_anions": 2.0, "bonds_to_insulator_cations": 0.25, "bonds_along_the_face": 0.0, "share_with_under_four_bonds": 0.0}, "largest_force_left_ev_angstrom": 0.237, "quench_ps": 14.7, "structure_from_learned_potential": {"lattice_angstrom": [[11.336, 0.0, 0.0], [0.0, 11.336, 0.0], [0.0, 0.0, 30.891]], "sites_fractional": [["Ga", 0.9742, 0.9926, 0.46], ["Ga", 0.2651, 0.2664, 0.4467], ["Ga", 0.0603, 0.52, 0.4638], ["Ga", 0.2609, 0.7484, 0.4621], ["Ga", 0.54, 0.0468, 0.4559], ["Ga", 0.755, 0.2562, 0.4496], ["Ga", 0.4596, 0.4811, 0.4621], ["Ga", 0.7735, 0.7692, 0.4668], ["As", 0.1236, 0.381, 0.4074], ["As", 0.3884, 0.1315, 0.4079], ["As", 0.1319, 0.8841, 0.4192], ["As", 0.38, 0.6304, 0.4127], ["As", 0.6197, 0.3902, 0.4145], ["As", 0.8746, 0.1216, 0.4077], ["As", 0.6344, 0.8793, 0.4173], ["As", 0.8874, 0.6239, 0.4225], ["Ga", 0.9984, 0.2501, 0.3648], ["Ga", 0.2521, 0.0011, 0.3679], ["Ga", 0.0048, 0.7531, 0.3715], ["Ga", 0.2547, 0.5064, 0.3655], ["Ga", 0.5091, 0.2611, 0.365], ["Ga", 0.7486, 0.997, 0.3654], ["Ga", 0.5065, 0.7561, 0.3685], ["Ga", 0.7557, 0.5078, 0.3701], ["As", 0.125, 0.125, 0.3211], ["As", 0.375, 0.375, 0.3211], ["As", 0.125, 0.625, 0.3211], ["As", 0.375, 0.875, 0.3211], ["As", 0.625, 0.125, 0.3211], ["As", 0.875, 0.375, 0.3211], ["As", 0.625, 0.625, 0.3211], ["As", 0.875, 0.875, 0.3211], ["Ga", 0.0, 0.0, 0.2752], ["Ga", 0.25, 0.25, 0.2752], ["Ga", 0.0, 0.5, 0.2752], ["Ga", 0.25, 0.75, 0.2752], ["Ga", 0.5, 0.0, 0.2752], ["Ga", 0.75, 0.25, 0.2752], ["Ga", 0.5, 0.5, 0.2752], ["Ga", 0.75, 0.75, 0.2752], ["As", 0.125, 0.375, 0.2294], ["As", 0.375, 0.125, 0.2294], ["As", 0.125, 0.875, 0.2294], ["As", 0.375, 0.625, 0.2294], ["As", 0.625, 0.375, 0.2294], ["As", 0.875, 0.125, 0.2294], ["As", 0.625, 0.875, 0.2294], ["As", 0.875, 0.625, 0.2294], ["Ga", 0.0, 0.25, 0.1835], ["Ga", 0.25, 0.0, 0.1835], ["Ga", 0.0, 0.75, 0.1835], ["Ga", 0.25, 0.5, 0.1835], ["Ga", 0.5, 0.25, 0.1835], ["Ga", 0.75, 0.0, 0.1835], ["Ga", 0.5, 0.75, 0.1835], ["Ga", 0.75, 0.5, 0.1835], ["As", 0.125, 0.125, 0.1376], ["As", 0.375, 0.375, 0.1376], ["As", 0.125, 0.625, 0.1376], ["As", 0.375, 0.875, 0.1376], ["As", 0.625, 0.125, 0.1376], ["As", 0.875, 0.375, 0.1376], ["As", 0.625, 0.625, 0.1376], ["As", 0.875, 0.875, 0.1376], ["Ga", 0.002, 0.9955, 0.0916], ["Ga", 0.2533, 0.249, 0.0907], ["Ga", 0.0026, 0.5021, 0.0926], ["Ga", 0.2522, 0.7492, 0.0903], ["Ga", 0.501, 0.0003, 0.0905], ["Ga", 0.7448, 0.2518, 0.0932], ["Ga", 0.4984, 0.5006, 0.0919], ["Ga", 0.7543, 0.7481, 0.0944], ["As", 0.1282, 0.3819, 0.0467], ["As", 0.3801, 0.1282, 0.0413], ["As", 0.1212, 0.8656, 0.0423], ["As", 0.3839, 0.6297, 0.0441], ["As", 0.6138, 0.3663, 0.0459], ["As", 0.873, 0.1291, 0.0505], ["As", 0.6353, 0.8729, 0.05], ["As", 0.8825, 0.6311, 0.0475], ["Ga", 0.0069, 0.2421, 0.0076], ["Ga", 0.2234, 0.0202, 0.0039], ["Ga", 0.9699, 0.7713, 0.9934], ["Ga", 0.2666, 0.4917, 0.0012], ["Ga", 0.475, 0.2773, 0.9902], ["Ga", 0.7688, 0.9927, 0.0052], ["Ga", 0.5414, 0.7307, 0.0019], ["Ga", 0.7386, 0.5088, 0.013], ["O", 0.9074, 0.8641, 0.7257], ["Be", 0.5216, 0.8695, 0.5983], ["O", 0.9359, 0.3854, 0.891], ["O", 0.9806, 0.442, 0.8068], ["O", 0.555, 0.5724, 0.8339], ["Be", 0.0243, 0.3814, 0.6636], ["O", 0.8596, 0.6635, 0.6898], ["Be", 0.3065, 0.6057, 0.6145], ["O", 0.1152, 0.1363, 0.9868], ["Be", 0.6363, 0.0238, 0.7669], ["O", 0.5228, 0.7418, 0.5704], ["O", 0.9923, 0.5079, 0.6752], ["Be", 0.5064, 0.503, 0.7919], ["O", 0.7701, 0.4602, 0.648], ["O", 0.0285, 0.1245, 0.785], ["O", 0.2419, 0.2193, 0.7042], ["O", 0.7336, 0.7607, 0.525], ["O", 0.4245, 0.9555, 0.5745], ["Be", 0.4651, 0.8231, 0.9089], ["O", 0.9532, 0.6139, 0.8578], ["Be", 0.7005, 0.123, 0.8352], ["O", 0.9321, 0.8163, 0.5745], ["O", 0.3009, 0.379, 0.8852], ["O", 0.1677, 0.6333, 0.489], ["O", 0.3368, 0.2837, 0.6287], ["Be", 0.0155, 0.6896, 0.8932], ["O", 0.6849, 0.3375, 0.5402], ["O", 0.5244, 0.8286, 0.9557], ["Be", 0.8096, 0.6285, 0.8482], ["Be", 0.1122, 0.0375, 0.6337], ["Be", 0.4321, 0.4064, 0.6306], ["Be", 0.6989, 0.0157, 0.571], ["O", 0.9332, 0.9265, 0.8866], ["Be", 0.8702, 0.8576, 0.9256], ["Be", 0.1258, 0.2759, 0.7185], ["O", 0.2339, 0.0016, 0.5399], ["O", 0.2739, 0.3837, 0.5607], ["O", 0.6291, 0.149, 0.7911], ["Be", 0.0396, 0.8809, 0.7038], ["Be", 0.1407, 0.1579, 0.811], ["Be", 0.4109, 0.7117, 0.5457], ["Be", 0.3423, 0.459, 0.9245], ["O", 0.3825, 0.4038, 0.7146], ["Be", 0.9053, 0.173, 0.7977], ["O", 0.3175, 0.7849, 0.9167], ["Be", 0.5815, 0.6925, 0.7435], ["O", 0.2324, 0.5609, 0.9491], ["Be", 0.3075, 0.1755, 0.6605], ["O", 0.1425, 0.378, 0.7505], ["O", 0.2506, 0.0557, 0.628], ["Be", 0.364, 0.9252, 0.5267], ["O", 0.1693, 0.2839, 0.8269], ["Be", 0.3922, 0.7896, 0.6749], ["Be", 0.6692, 0.5032, 0.8601], ["Be", 0.5971, 0.4494, 0.5532], ["Be", 0.9134, 0.9437, 0.5958], ["O", 0.0791, 0.4366, 0.5169], ["Be", 0.6122, 0.1116, 0.9286], ["O", 0.1999, 0.0343, 0.8141], ["Be", 0.8725, 0.3908, 0.9356], ["O", 0.9598, 0.6752, 0.7732], ["Be", 0.0285, 0.8672, 0.8584], ["Be", 0.918, 0.0276, 0.6758], ["O", 0.5563, 0.7837, 0.7867], ["O", 0.2753, 0.8833, 0.6853], ["O", 0.1116, 0.8874, 0.7489], ["Be", 0.317, 0.9281, 0.9198], ["O", 0.0769, 0.6224, 0.5683], ["Be", 0.0055, 0.2861, 0.9133], ["Be", 0.8432, 0.6334, 0.7467], ["O", 0.6469, 0.6198, 0.9816], ["Be", 0.8445, 0.8552, 0.5366], ["Be", 0.5844, 0.7129, 0.8285], ["Be", 0.3498, 0.2792, 0.7269], ["Be", 0.7305, 0.9136, 0.6399], ["Be", 0.5619, 0.8739, 0.69], ["Be", 0.1549, 0.1241, 0.939], ["O", 0.5289, 0.4678, 0.6578], ["O", 0.6097, 0.1118, 0.5581], ["O", 0.4367, 0.0488, 0.8206], ["O", 0.9277, 0.2342, 0.5592], ["O", 0.6657, 0.024, 0.9595], ["Be", 0.9442, 0.09, 0.5528], ["Be", 0.483, 0.1665, 0.8022], ["O", 0.5392, 0.2234, 0.9389], ["Be", 0.9058, 0.2177, 0.725], ["O", 0.0027, 0.2735, 0.6944], ["O", 0.9583, 0.7306, 0.936], ["O", 0.3699, 0.1625, 0.5575], ["Be", 0.1985, 0.2959, 0.8755], ["O", 0.4683, 0.8822, 0.6489], ["Be", 0.8664, 0.4106, 0.7792], ["Be", 0.8506, 0.5178, 0.6856], ["O", 0.4972, 0.515, 0.5179], ["Be", 0.4687, 0.8563, 0.7565], ["O", 0.7317, 0.7431, 0.8334], ["Be", 0.3237, 0.9911, 0.8032], ["O", 0.0883, 0.7447, 0.6767], ["Be", 0.1901, 0.6178, 0.5394], ["O", 0.3271, 0.6632, 0.8475], ["Be", 0.6432, 0.2112, 0.5279], ["Be", 0.1773, 0.5064, 0.7527], ["O", 0.9835, 0.9072, 0.8119], ["Be", 0.9895, 0.6437, 0.6788], ["O", 0.4267, 0.5693, 0.9148], ["Be", 0.3014, 0.483, 0.6889], ["Be", 0.3614, 0.98, 0.6592], ["Be", 0.7052, 0.8075, 0.787], ["O", 0.3223, 0.3978, 0.4767], ["Be", 0.9606, 0.2299, 0.5082], ["O", 0.7339, 0.8347, 0.9167], ["Be", 0.0194, 0.5883, 0.8079], ["Be", 0.6459, 0.6855, 0.5565], ["O", 0.8957, 0.4459, 0.5713], ["Be", 0.6519, 0.4166, 0.6662], ["O", 0.5567, 0.5526, 0.7443], ["Be", 0.3918, 0.4758, 0.5517], ["Be", 0.8225, 0.3462, 0.5371], ["O", 0.7877, 0.4712, 0.9573], ["O", 0.122, 0.2198, 0.9063], ["O", 0.8593, 0.0888, 0.7159], ["O", 0.1538, 0.8332, 0.5968], ["O", 0.3193, 0.6098, 0.5634], ["Be", 0.5809, 0.3434, 0.8317], ["Be", 0.4903, 0.0367, 0.8651], ["O", 0.8602, 0.2744, 0.7686], ["O", 0.7849, 0.4967, 0.8302], ["Be", 0.4686, 0.0916, 0.7201], ["O", 0.8679, 0.315, 0.4882], ["Be", 0.3211, 0.0454, 0.5842], ["O", 0.2962, 0.4861, 0.6376], ["O", 0.4464, 0.0151, 0.5011], ["O", 0.6944, 0.8544, 0.6817], ["Be", 0.6711, 0.4573, 0.7482], ["Be", 0.5892, 0.276, 0.7533], ["O", 0.8349, 0.1056, 0.8342], ["Be", 0.2272, 0.3742, 0.6116], ["O", 0.2291, 0.5734, 0.7148], ["Be", 0.2864, 0.5641, 0.8184], ["O", 0.4679, 0.2682, 0.8408], ["O", 0.6123, 0.1115, 0.8764], ["O", 0.4138, 0.0966, 0.6768], ["O", 0.6529, 0.9176, 0.6], ["Be", 0.553, 0.2647, 0.8899], ["Be", 0.7127, 0.5748, 0.9399], ["O", 0.8508, 0.973, 0.6388], ["O", 0.8931, 0.8714, 0.486], ["Be", 0.0122, 0.5095, 0.5542], ["O", 0.5422, 0.9818, 0.7335], ["O", 0.3669, 0.386, 0.9714], ["Be", 0.3771, 0.2875, 0.579], ["O", 0.831, 0.0015, 0.556], ["O", 0.1601, 0.5517, 0.8002], ["O", 0.3466, 0.7934, 0.511], ["Be", 0.9802, 0.3328, 0.587], ["Be", 0.5076, 0.4562, 0.7077], ["Be", 0.0838, 0.9894, 0.7876], ["Be", 0.2119, 0.3637, 0.5165], ["O", 0.6019, 0.383, 0.7867], ["O", 0.2346, 0.0117, 0.9422], ["O", 0.0373, 0.0292, 0.5886], ["O", 0.9373, 0.2852, 0.9573], ["O", 0.881, 0.9034, 0.9774], ["Be", 0.8331, 0.9731, 0.7411], ["O", 0.9929, 0.0995, 0.5036], ["O", 0.6313, 0.3708, 0.8755], ["Be", 0.2465, 0.7445, 0.8726], ["Be", 0.4574, 0.6273, 0.8697], ["O", 0.7182, 0.6078, 0.8933], ["Be", 0.1074, 0.387, 0.7993], ["O", 0.6802, 0.5555, 0.5718], ["Be", 0.1384, 0.9483, 0.5699], ["Be", 0.8929, 0.9838, 0.8437], ["O", 0.3409, 0.8987, 0.7676], ["O", 0.1979, 0.2272, 0.5006], ["O", 0.1147, 0.7709, 0.8716], ["O", 0.2954, 0.7048, 0.6484], ["O", 0.5375, 0.7518, 0.8754], ["Be", 0.682, 0.7452, 0.8846], ["O", 0.6312, 0.3547, 0.7125], ["O", 0.7287, 0.7179, 0.7478], ["Be", 0.0461, 0.752, 0.5815], ["Be", 0.6407, 0.8945, 0.9432], ["Be", 0.7902, 0.7794, 0.7059], ["Be", 0.2422, 0.8912, 0.7347], ["O", 0.0519, 0.9939, 0.6742], ["O", 0.0849, 0.3548, 0.6176], ["Be", 0.4834, 0.0669, 0.5481], ["Be", 0.2623, 0.1328, 0.5262], ["O", 0.8086, 0.4936, 0.741], ["Be", 0.9839, 0.8131, 0.7693], ["O", 0.4346, 0.9604, 0.899], ["Be", 0.2012, 0.6697, 0.685], ["O", 0.641, 0.166, 0.4788], ["O", 0.4778, 0.3952, 0.5815], ["Be", 0.3259, 0.6478, 0.9317], ["Be", 0.9126, 0.4671, 0.8515], ["O", 0.4849, 0.7675, 0.7138], ["O", 0.4557, 0.2066, 0.7508], ["Be", 0.7783, 0.4982, 0.599], ["Be", 0.3678, 0.3679, 0.8413], ["O", 0.7404, 0.9432, 0.7764], ["Be", 0.196, 0.8141, 0.6447], ["O", 0.3752, 0.4639, 0.8062]]}, "structure_after_r2scan": {"lattice_angstrom": [[11.336, 0.0, 0.0], [0.0, 11.336, 0.0], [0.0, 0.0, 30.891]], "sites_fractional": [["Ga", 0.9619, 0.9881, 0.4611], ["Ga", 0.2744, 0.2817, 0.4533], ["Ga", 0.0446, 0.5154, 0.4613], ["Ga", 0.2487, 0.7402, 0.4599], ["Ga", 0.5401, 0.0354, 0.4561], ["Ga", 0.7399, 0.2507, 0.4486], ["Ga", 0.4685, 0.4945, 0.462], ["Ga", 0.7639, 0.7634, 0.4645], ["As", 0.1301, 0.381, 0.4088], ["As", 0.3839, 0.132, 0.4135], ["As", 0.1249, 0.8843, 0.4202], ["As", 0.3744, 0.6292, 0.4107], ["As", 0.6155, 0.3911, 0.4136], ["As", 0.8703, 0.122, 0.408], ["As", 0.6334, 0.8765, 0.4144], ["As", 0.8811, 0.6211, 0.4207], ["Ga", 0.0001, 0.2497, 0.3662], ["Ga", 0.2505, 0.0019, 0.3697], ["Ga", 0.0031, 0.7526, 0.3714], ["Ga", 0.2541, 0.5051, 0.3645], ["Ga", 0.5034, 0.256, 0.3665], ["Ga", 0.7482, 0.9967, 0.3645], ["Ga", 0.504, 0.7546, 0.3675], ["Ga", 0.7541, 0.5053, 0.369], ["As", 0.125, 0.125, 0.3211], ["As", 0.375, 0.375, 0.3211], ["As", 0.125, 0.625, 0.3211], ["As", 0.375, 0.875, 0.3211], ["As", 0.625, 0.125, 0.3211], ["As", 0.875, 0.375, 0.3211], ["As", 0.625, 0.625, 0.3211], ["As", 0.875, 0.875, 0.3211], ["Ga", 0.0, 0.0, 0.2752], ["Ga", 0.25, 0.25, 0.2752], ["Ga", 0.0, 0.5, 0.2752], ["Ga", 0.25, 0.75, 0.2752], ["Ga", 0.5, 0.0, 0.2752], ["Ga", 0.75, 0.25, 0.2752], ["Ga", 0.5, 0.5, 0.2752], ["Ga", 0.75, 0.75, 0.2752], ["As", 0.125, 0.375, 0.2294], ["As", 0.375, 0.125, 0.2294], ["As", 0.125, 0.875, 0.2294], ["As", 0.375, 0.625, 0.2294], ["As", 0.625, 0.375, 0.2294], ["As", 0.875, 0.125, 0.2294], ["As", 0.625, 0.875, 0.2294], ["As", 0.875, 0.625, 0.2294], ["Ga", 0.0, 0.25, 0.1835], ["Ga", 0.25, 0.0, 0.1835], ["Ga", 0.0, 0.75, 0.1835], ["Ga", 0.25, 0.5, 0.1835], ["Ga", 0.5, 0.25, 0.1835], ["Ga", 0.75, 0.0, 0.1835], ["Ga", 0.5, 0.75, 0.1835], ["Ga", 0.75, 0.5, 0.1835], ["As", 0.125, 0.125, 0.1376], ["As", 0.375, 0.375, 0.1376], ["As", 0.125, 0.625, 0.1376], ["As", 0.375, 0.875, 0.1376], ["As", 0.625, 0.125, 0.1376], ["As", 0.875, 0.375, 0.1376], ["As", 0.625, 0.625, 0.1376], ["As", 0.875, 0.875, 0.1376], ["Ga", 0.0004, 0.9943, 0.0912], ["Ga", 0.2537, 0.2469, 0.0907], ["Ga", 0.0022, 0.5012, 0.0926], ["Ga", 0.2515, 0.7473, 0.0898], ["Ga", 0.5016, 0.9982, 0.0903], ["Ga", 0.7444, 0.2505, 0.0923], ["Ga", 0.4992, 0.4978, 0.0909], ["Ga", 0.7535, 0.7481, 0.0935], ["As", 0.1241, 0.3758, 0.0474], ["As", 0.3764, 0.1209, 0.041], ["As", 0.1132, 0.858, 0.0421], ["As", 0.3794, 0.6232, 0.0428], ["As", 0.6092, 0.3586, 0.0438], ["As", 0.8663, 0.1208, 0.049], ["As", 0.6301, 0.8681, 0.0481], ["As", 0.8784, 0.6256, 0.0467], ["Ga", 0.0035, 0.2354, 0.0084], ["Ga", 0.2174, 0.0117, 0.005], ["Ga", 0.9606, 0.7625, 0.9913], ["Ga", 0.2622, 0.4791, 0.0012], ["Ga", 0.4669, 0.2629, 0.9882], ["Ga", 0.7608, 0.9861, 0.0017], ["Ga", 0.5352, 0.7236, 0.0001], ["Ga", 0.7337, 0.5035, 0.0119], ["O", 0.8823, 0.8459, 0.7234], ["Be", 0.4977, 0.8588, 0.5978], ["O", 0.9236, 0.3678, 0.8898], ["O", 0.9664, 0.4255, 0.8053], ["O", 0.5366, 0.5543, 0.8308], ["Be", 0.9987, 0.3631, 0.6639], ["O", 0.8336, 0.6442, 0.6873], ["Be", 0.2841, 0.5815, 0.6089], ["O", 0.1136, 0.1313, 0.9878], ["Be", 0.6098, 0.0027, 0.7639], ["O", 0.5009, 0.7442, 0.5627], ["O", 0.9677, 0.4893, 0.6751], ["Be", 0.4855, 0.4828, 0.7891], ["O", 0.7484, 0.437, 0.6473], ["O", 0.0073, 0.1051, 0.7836], ["O", 0.2178, 0.2038, 0.6985], ["O", 0.7181, 0.7494, 0.5218], ["O", 0.4015, 0.9419, 0.5727], ["Be", 0.449, 0.8067, 0.9073], ["O", 0.9356, 0.5977, 0.8558], ["Be", 0.6779, 0.0925, 0.832], ["O", 0.9054, 0.8051, 0.5748], ["O", 0.2836, 0.3595, 0.8837], ["O", 0.1495, 0.6266, 0.4862], ["O", 0.3173, 0.2595, 0.6225], ["Be", 0.9991, 0.6734, 0.8914], ["O", 0.6536, 0.3431, 0.5376], ["O", 0.5128, 0.8191, 0.9533], ["Be", 0.7929, 0.6108, 0.8452], ["Be", 0.0885, 0.0206, 0.6324], ["Be", 0.4074, 0.3852, 0.6226], ["Be", 0.6738, 0.0118, 0.5708], ["O", 0.9199, 0.9092, 0.8843], ["Be", 0.8575, 0.8416, 0.9235], ["Be", 0.1037, 0.2561, 0.7164], ["O", 0.1921, 0.9982, 0.5383], ["O", 0.2292, 0.3527, 0.5588], ["O", 0.6049, 0.128, 0.7883], ["Be", 0.0148, 0.8643, 0.7015], ["Be", 0.1188, 0.1327, 0.8105], ["Be", 0.4144, 0.6615, 0.5353], ["Be", 0.324, 0.4413, 0.9234], ["O", 0.3607, 0.3824, 0.7108], ["Be", 0.8832, 0.153, 0.7968], ["O", 0.3007, 0.7636, 0.9166], ["Be", 0.5567, 0.6697, 0.7404], ["O", 0.2203, 0.5412, 0.9484], ["Be", 0.2859, 0.1547, 0.6556], ["O", 0.1256, 0.3556, 0.7499], ["O", 0.2274, 0.0359, 0.624], ["Be", 0.4205, 0.8636, 0.528], ["O", 0.1481, 0.2594, 0.826], ["Be", 0.366, 0.7678, 0.6716], ["Be", 0.6508, 0.4863, 0.8574], ["Be", 0.5679, 0.4556, 0.5518], ["Be", 0.8858, 0.9325, 0.5959], ["O", 0.0448, 0.4282, 0.515], ["Be", 0.5976, 0.0951, 0.9229], ["O", 0.1759, 0.0087, 0.8129], ["Be", 0.8666, 0.3809, 0.9354], ["O", 0.9337, 0.656, 0.7707], ["Be", 0.0137, 0.8497, 0.8556], ["Be", 0.8936, 0.0147, 0.6753], ["O", 0.5316, 0.7624, 0.7844], ["O", 0.2498, 0.8608, 0.6818], ["O", 0.0878, 0.8682, 0.7459], ["Be", 0.297, 0.9077, 0.9196], ["O", 0.0531, 0.6132, 0.5649], ["Be", 0.993, 0.2698, 0.9133], ["Be", 0.8173, 0.6143, 0.7447], ["O", 0.642, 0.6132, 0.9801], ["Be", 0.8231, 0.8469, 0.5358], ["Be", 0.5639, 0.6942, 0.8263], ["Be", 0.3257, 0.2586, 0.7232], ["Be", 0.7036, 0.9023, 0.6388], ["Be", 0.5357, 0.8526, 0.6876], ["Be", 0.1434, 0.1089, 0.9397], ["O", 0.5082, 0.4316, 0.6515], ["O", 0.5865, 0.1131, 0.5594], ["O", 0.4123, 0.0279, 0.8178], ["O", 0.9024, 0.2212, 0.5617], ["O", 0.6568, 0.0133, 0.9555], ["Be", 0.9192, 0.0798, 0.5541], ["Be", 0.4595, 0.1454, 0.8002], ["O", 0.5213, 0.2062, 0.9347], ["Be", 0.8815, 0.2016, 0.7257], ["O", 0.9779, 0.2557, 0.6947], ["O", 0.9442, 0.7153, 0.9346], ["O", 0.3489, 0.1438, 0.5471], ["Be", 0.1816, 0.2743, 0.8742], ["O", 0.4429, 0.8614, 0.6465], ["Be", 0.8405, 0.3971, 0.7814], ["Be", 0.8261, 0.4976, 0.685], ["O", 0.5039, 0.5564, 0.5152], ["Be", 0.4435, 0.8338, 0.7539], ["O", 0.7121, 0.7242, 0.8303], ["Be", 0.3001, 0.9668, 0.8013], ["O", 0.0637, 0.723, 0.6731], ["Be", 0.1689, 0.611, 0.5364], ["O", 0.3106, 0.6461, 0.846], ["Be", 0.6188, 0.2113, 0.528], ["Be", 0.1575, 0.4872, 0.7505], ["O", 0.961, 0.8855, 0.8093], ["Be", 0.9639, 0.6249, 0.677], ["O", 0.4113, 0.5488, 0.9124], ["Be", 0.2789, 0.4592, 0.6845], ["Be", 0.3351, 0.9603, 0.6553], ["Be", 0.681, 0.7876, 0.7841], ["O", 0.3485, 0.3999, 0.4867], ["Be", 0.9206, 0.2204, 0.5111], ["O", 0.7211, 0.8167, 0.9144], ["Be", 0.0038, 0.5725, 0.804], ["Be", 0.6247, 0.6774, 0.5516], ["O", 0.8669, 0.4397, 0.5702], ["Be", 0.631, 0.3856, 0.663], ["O", 0.5341, 0.5294, 0.7401], ["Be", 0.3367, 0.4386, 0.5404], ["Be", 0.7874, 0.361, 0.5337], ["O", 0.7836, 0.4649, 0.9563], ["O", 0.107, 0.1998, 0.9057], ["O", 0.835, 0.0723, 0.7164], ["O", 0.1279, 0.8205, 0.5944], ["O", 0.2949, 0.5798, 0.5574], ["Be", 0.5641, 0.3201, 0.8295], ["Be", 0.4699, 0.011, 0.8618], ["O", 0.8391, 0.2589, 0.7698], ["O", 0.7697, 0.4751, 0.8277], ["Be", 0.4418, 0.07, 0.7178], ["O", 0.8422, 0.3139, 0.4898], ["Be", 0.2892, 0.0204, 0.5762], ["O", 0.2743, 0.4625, 0.6332], ["O", 0.478, 0.9696, 0.5034], ["O", 0.6682, 0.8344, 0.6788], ["Be", 0.6479, 0.436, 0.745], ["Be", 0.565, 0.2542, 0.7513], ["O", 0.813, 0.0817, 0.8316], ["Be", 0.1989, 0.3507, 0.6102], ["O", 0.2037, 0.5473, 0.7096], ["Be", 0.2663, 0.5529, 0.8147], ["O", 0.4476, 0.2501, 0.8399], ["O", 0.5946, 0.0711, 0.8722], ["O", 0.3879, 0.0748, 0.6745], ["O", 0.6263, 0.9124, 0.5991], ["Be", 0.5177, 0.2688, 0.8901], ["Be", 0.7061, 0.5656, 0.9381], ["O", 0.8224, 0.9639, 0.6387], ["O", 0.8805, 0.8648, 0.4857], ["Be", 0.9831, 0.5029, 0.5524], ["O", 0.5159, 0.9603, 0.7308], ["O", 0.3572, 0.3709, 0.9704], ["Be", 0.3479, 0.2634, 0.5725], ["O", 0.8049, 0.991, 0.5553], ["O", 0.143, 0.5521, 0.7945], ["O", 0.3475, 0.7625, 0.506], ["Be", 0.9464, 0.3228, 0.5885], ["Be", 0.4861, 0.4285, 0.7026], ["Be", 0.0606, 0.9678, 0.7849], ["Be", 0.1422, 0.3326, 0.5222], ["O", 0.5798, 0.3623, 0.7846], ["O", 0.22, 0.9944, 0.9433], ["O", 0.0076, 0.0153, 0.5893], ["O", 0.9319, 0.2781, 0.9582], ["O", 0.8714, 0.8929, 0.9747], ["Be", 0.8083, 0.9542, 0.7398], ["O", 0.9653, 0.0955, 0.5048], ["O", 0.6078, 0.3584, 0.8735], ["Be", 0.231, 0.7265, 0.8718], ["Be", 0.4393, 0.6082, 0.8676], ["O", 0.7014, 0.59, 0.8905], ["Be", 0.0801, 0.3512, 0.7966], ["O", 0.6552, 0.5535, 0.5748], ["Be", 0.1066, 0.9366, 0.5681], ["Be", 0.8739, 0.9628, 0.8418], ["O", 0.316, 0.8763, 0.7648], ["O", 0.172, 0.2201, 0.4954], ["O", 0.0993, 0.7538, 0.8697], ["O", 0.2703, 0.6815, 0.6434], ["O", 0.5207, 0.7337, 0.8737], ["Be", 0.6655, 0.7283, 0.8822], ["O", 0.6084, 0.3307, 0.7101], ["O", 0.7029, 0.6983, 0.7449], ["Be", 0.0201, 0.7405, 0.5802], ["Be", 0.6305, 0.8826, 0.9405], ["Be", 0.7639, 0.76, 0.7029], ["Be", 0.2182, 0.8687, 0.7315], ["O", 0.0269, 0.9785, 0.673], ["O", 0.0562, 0.3388, 0.6176], ["Be", 0.4658, 0.052, 0.5463], ["Be", 0.2294, 0.1182, 0.5214], ["O", 0.7843, 0.4744, 0.7397], ["Be", 0.9587, 0.7927, 0.7667], ["O", 0.4088, 0.9389, 0.8955], ["Be", 0.1755, 0.6441, 0.6799], ["O", 0.6299, 0.1615, 0.4795], ["O", 0.4393, 0.3855, 0.5707], ["Be", 0.3127, 0.6284, 0.9307], ["Be", 0.9003, 0.4509, 0.8506], ["O", 0.4592, 0.7451, 0.7111], ["O", 0.4293, 0.1858, 0.7486], ["Be", 0.7512, 0.4902, 0.6003], ["Be", 0.3474, 0.3523, 0.8389], ["O", 0.7136, 0.9229, 0.7741], ["Be", 0.1715, 0.7925, 0.6412], ["O", 0.3531, 0.4477, 0.8038]]}, "definitions": "The barrier for holes is the channel's valence edge less the insulator's, and that for electrons is the insulator's conduction edge less the channel's. By our own rule, the glass's valence edge passes over one filled level for every 20 anions, which in oxides usually puts it 0.2 to 0.7 eV under the highest, and with nitrogen can put it further. Its conduction edge passes over up to as many empty levels that are spread over fewer than ten atoms.", "run_times": ["r²SCAN and HSE06 on the channel's crystal in our DFT code (8 atoms): 46 s on 16 vCPUs (Intel Xeon).", "melt, quench and vibrations of the glass with PET-MAD, 6 runs (152 atoms): 3,662 to 5,825 s each on 4 vCPUs (AMD EPYC).", "r²SCAN relaxation of the glass in our DFT code, 6 runs (152 atoms): 61 to 230 s each on 16 vCPUs (AMD EPYC, Intel Xeon).", "levels of the glass in our DFT code, once with HSE06 and twice with dielectric-dependent PBE0, 6 runs (152 atoms): 126 to 235 s each on 16 vCPUs (AMD EPYC, Intel Xeon).", "melt and quench of the insulator on the channel with PET-MAD, 10 runs (292 atoms): 819 to 1,853 s each on 16 vCPUs (AMD EPYC, Intel Xeon).", "r²SCAN relaxation of the stack in our DFT code, 10 runs (292 atoms): 144 to 380 s each on 16 vCPUs (AMD EPYC)."]}